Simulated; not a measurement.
{"formula": "CaTcF6", "space_group": "P312", "property": "effective masses", "method": {"name": "r²SCAN without spin–orbit coupling or phonons, as the bare bands' conductivity masses, averaged over each edge's carriers at 300 K", "program": "The DFT code and BoltzTraP2 26.3.1"}, "notes": ["A carrier's mass is the harmonic mean over directions.", "The distance to the next band is the least at one k-point, among the states within 0.1 eV of the edge.", "The moments are held in their order, which a real crystal may have lost at 300 K. Another order, even of nearly the same energy, can halve or double a heavy mass.", "Values are capped at 50 mₑ. A heavier mass is only rough, and the interpolation's noise can make it far too light.", "The remaining notes are on the crystal's structure and ground state.", "r²SCAN can choose the wrong magnetic order, or give one to a crystal that really has none."], "caution": "Some of these results are doubtful; see the notes after them.", "values": {"electron_mass_mₑ": "over 50", "electron_masses_by_direction_mₑ": {"in the ab plane": "over 50", "along c": "over 50"}, "electron_density_of_states_mass_mₑ": 43, "effective_density_of_conduction_states_at_300_K_per_cm3": 7.1e+21, "distance_to_the_next_conduction_band_of_its_spin_eV": 0.0, "hole_mass_mₑ": "over 50", "hole_masses_by_direction_mₑ": {"in the ab plane": 48, "along c": "over 50"}, "hole_density_of_states_mass_mₑ": 40, "effective_density_of_valence_states_at_300_K_per_cm3": 6.4e+21, "distance_to_the_next_valence_band_of_its_spin_eV": 0.0}, "structure": {"cell": {"a": 5.188, "c": 5.057}, "sites": [["Ca", "1a", 0, 0, 0], ["Tc", "1d", "1/3", "2/3", 0.5], ["F", "6l", 0.0349, 0.3623, 0.2727]], "relaxed_in": "r²SCAN", "starting_structure": "a calculated one from the Alexandria database"}, "ground_state": {"method": "r²SCAN", "program": "dft", "energy_above_hull_meV_per_atom": 6, "magnetic_order": "antiferromagnetic"}, "notes_on_the_results": {"notes": ["Electrons: 97 mₑ in the ab plane and 19000 along c, with a harmonic mean of 140. Their density-of-states mass, with all bands and valleys, is 43.1 mₑ. At the edge's own wavevector, the next band of its spin lies 0.05 eV higher. Among the states within 0.1 eV of the edge, that vertical distance falls to zero.", "Holes: 47.8 mₑ in the ab plane and 650 along c, with a harmonic mean of 69. Their density-of-states mass, with all bands and valleys, is 40.2 mₑ. At the edge's own wavevector, the next band of its spin lies 0.03 eV lower. Among the states within 0.1 eV of the edge, that vertical distance falls to zero.", "The magnetic cell is twice as large as the crystal's primitive cell. That folds the bands, so the next band can be the same one, brought from another wavevector.", "The remaining notes are on the crystal's structure and ground state.", "The crystal lies 6 meV per atom above another structure of this formula, one built by analogy with a form of CaMnF₆, in space group R-3.", "Without a U, the gap in r²SCAN of a compound with moments on an open d shell can be several times too narrow."], "on_the_method": {"known_error": "We have no test on magnets or on bands as narrow as its electrons' and holes', whose masses depend strongly on the functional, and whose real carriers often hop as small polarons."}}, "run_times": {"this_property": ["r²SCAN single point with band energies, 5 runs (16 atoms, 196 k-points, spin-polarised): from 13 s (bands at 1 k-point) to 76 s (bands at 320 k-points) on 16 vCPUs (Intel Xeon), summing to 3.1 min.", "BoltzTraP2, band interpolation and Boltzmann transport (16 atoms, 12 bands, 35 irreducible k-points): 6 s on 4 vCPUs (Intel Xeon).", "Together these used 50 vCPU-minutes."]}}